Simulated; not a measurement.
{"formula": "CsPb2Br5", "space_group": "I4/mcm", "property": "band gap", "method": {"name": "HSE06, without phonons or spin–orbit coupling, but for the values that name the coupling", "program": "dft", "known_error": "In our tests on ten halides of Tl or Pb, HSE06 without spin–orbit coupling missed the measured gap by 0.3 eV on average, either way."}, "notes": ["HSE06's band edges were sought on its k-mesh, at points where the ground state's bands lie at or near their edges, and where its own levels pointed to a narrower gap. So a place that symmetry doesn't fix is usually taken from those bands, and is only rough.", "The change that spin–orbit coupling makes to the gap is from HSE06 made self-consistent with it.", "In our tests on five halides of Tl or Pb, HSE06's gap with the coupling was 0.4 to 1.0 eV narrower than the measured one.", "Coordinates of k are in the reciprocal axes of the conventional cell."], "values": {"band_gap_eV": 3.87, "gap_type": "indirect", "valence_top_at": "near k = (0.53, 0, 0.02)", "conduction_bottom_at": "zone-boundary point k = (0, 0, 1)", "least_direct_gap_eV": 4.11, "least_direct_gap_at": "near k = (0.07, 0.07, 1)", "band_gap_with_spin_orbit_eV": 3.27, "least_direct_gap_with_spin_orbit_eV": 3.48}, "measured": ["Measured: optical gap 3.26 eV (tetragonal, powder, UV-visible absorption spectroscopy).", "Measured: optical gap 3.4 eV (tetragonal layered, single crystal, UV-vis absorption)."], "structure": {"cell": {"a": 8.452, "c": 14.983}, "sites": [["Cs", "4a", 0, 0, 0.25], ["Pb", "8h", 0.1653, 0.6653, 0], ["Br", "4c", 0, 0, 0], ["Br", "16l", 0.1527, 0.6527, 0.3691]], "relaxed_in": "r²SCAN+rVV10", "starting_structure": "a calculated one from the Materials Project"}, "ground_state": {"method": "r²SCAN+rVV10", "program": "dft", "energy_above_hull_meV_per_atom": 0, "band_gap_eV": 3.4, "band_gap_with_spin_orbit_eV": 2.8, "magnetic_order": "none"}, "run_times": {"this_property": ["HSE06 single point with band energies (16 atoms, 16 k-points, bands at 5 k-points): 36 s on 16 vCPUs (AMD EPYC).", "HSE06 single point with band energies (16 atoms, 2×2×2 k-mesh, bands at 2 k-points): 30 s on 16 vCPUs (Intel Xeon).", "HSE06+SOC single point with band energies (16 atoms, 2×2×2 k-mesh, bands at 2 k-points): 74 s on 32 vCPUs (Intel Xeon).", "Together these used 57 vCPU-minutes."]}}